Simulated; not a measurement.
{"fragment": "Cu(CF3C(O)CC(CF3)O)(cod)", "formula": "CuC13H12O2F6", "abbreviations": {"cod": "1,5-cyclooctadiene, C8H12"}, "face": "η₂-CuAl(001)", "about": "Part of a network of reactions for the thermal atomic layer deposition of CuAl on itself. The slab was cut from the crystal at rev-vdW-DF2's lattice (a = 12.064, b = 4.085, c = 6.914 Å), and is 11.3 Å thick, with its lowest 70% of atoms held and Al and Cu outermost. That cell is monoclinic, with β = 124.9°. In rev-vdW-DF2 it had the lowest surface energy of 43 endings of 6 low-index faces that aren't polar, each in its smallest cell, at chemical potentials midway between those of the film's equilibria with its two neighbouring solids. In rev-vdW-DF2's tests of this slab with Cl, CO and an adatom, a finer k-mesh than the energies' moved an energy of adsorption by up to 0.02 eV (1.6%), a wider cell (where the site was the same) by 0.01 eV (1.1%), and more held layers by 0.05 eV (3.6%), where the percentages are of those energies' mean size. The film is taken to be this form of the crystal, though it may grow in another, or be amorphous.", "method": "Plane-wave PAW DFT. rev-vdW-DF2 made the structures and vibrations, from starts that learned potentials proposed, and r²SCAN+rVV10, optB88-vdW and RPBE are single points on those structures. optB88-vdW is close kin to rev-vdW-DF2, so their agreement shows little, and RPBE has no dispersion, so it binds large fragments too weakly. A star marks what is adsorbed. Each fragment is alone in its cell on a clean face, where a film that grows is crowded and rough. Energies are electronic, with no zero-point energy unless they say so. The slab is Al72Cu66, with its lowest 96 atoms held, in a cell of 1.48 nm² by 30 Å, with a dipole correction. Its k-mesh is 2×2 shifted for structures and 3×3 shifted for energies, which are extrapolated from a Gaussian smearing of 0.2 eV. Each energy had a search for lower electronic states. rev-vdW-DF2's also tested for a magnet, and the other methods have spin only where it found one. Free molecules and solids were relaxed in rev-vdW-DF2 too, in cells and meshes of their own, and each method has one cutoff for them and the slab. Atoms count as bonded within 1.22 times the sum of their covalent radii plus 0.1 Å, and hollows of different stacking aren't told apart. Wavenumbers are with the slab held still, so by the reduced mass the stretch of a bond to one of its atoms is too low, by up to about half where that atom is much the lighter.", "search": "The learned potential PET-MAD relaxed 112 starts, which were made by docking it at random sites. It then tried 96 changes to the lowest. Another learned potential relaxed 144 more starts. DFT relaxed 4 of the proposed structures.", "known_errors": ["Against 9 binding energies of H, O and small molecules on Ru, Rh and Ir, derived from measurements, the mean absolute error was 0.33 eV (29% of the mean size) in rev-vdW-DF2, 0.49 (43%) in r²SCAN+rVV10, 0.33 (29%) in optB88-vdW and 0.29 (25%) in RPBE. In rev-vdW-DF2, all of them were too strong. RPBE's error is mostly that of NH₃ and two alkanes, which it binds too weakly or not at all. In rev-vdW-DF2, 7 differences between them of over 0.2 eV (0.61 on average) were 25% off, and 100% had the right sign. So rev-vdW-DF2 missed our pass mark (0.2 eV and 25%, with differences under 50% off and 85% right in sign). Trends between faces are barely tested. No measured case had a halogen, a precursor or a large ligand, or was on Mo or a compound.", "In all 26 whole reactions that were checked against tabulated enthalpies (of metal halides, carbonyls and RuO₄), all four methods put the way from the gaseous precursor to the film too far uphill, by a mean 1.6 to 1.9 eV a molecule (47% to 57% of the mean size). Their spread doesn't show this error, and how it's shared among the steps is unknown.", "A random 75 early fragments were searched again, about three times as hard and from another seed. In rev-vdW-DF2 that found a state over 0.1 eV lower (3% of a mean formation energy) in 6 of them, by at most 0.8 eV. The larger ones among them had had about 50 to 65 starts on PET-MAD, where later ones have 112."], "first_starts_that_became_something_else_on_PET-MAD": {"Cu(CF2C(O)CC(CF3)O)(cod)* + F*": 16, "Cu(cod)* + CF2C(O)CC(CF3)O* + F*": 14, "Cu(cod)* + CF3C(O)CC(CF3)O*": 13, "Cu(CF3C(O)CC(CF3)O)* + cod*": 7, "others": 6}, "formation_energy_eV": {"reaction": "Cu(solid) + 13 CH4(g) + 2 H2O(g) + 6 HF(g) → Cu(CF3C(O)CC(CF3)O)(cod)* + 25 H2(g)", "rev-vdW-DF2": 15.69, "r²SCAN+rVV10": 17.31, "optB88-vdW": 14.97, "RPBE": 20.56, "range": "5.59 eV, 33% of their mean size (2.34 eV without RPBE)", "signs": "agree"}, "in_rev-vdW-DF2": {"bonded": "Cu to 1 Al and 1 Cu; C to 1 Al; O to 1 Al", "bonds_to_the_slab_Å": {"Cu1–Al(s)": [2.45], "Cu1–Cu(s)": [2.5], "C24–Al(s)": [2.08], "O26–Al(s)": [1.81]}, "own_bonds_Å": {"C2–C4": 1.34, "C4–C6": 1.5, "C6–C9": 1.54, "Cu1–C12": 2.14, "C9–C12": 1.5, "Cu1–C14": 2.19, "C12–C14": 1.38, "C14–C16": 1.52, "C2–C19": 1.5, "C16–C19": 1.54, "Cu1–O22": 1.99, "O22–C23": 1.26, "C23–C24": 1.41, "C24–C25": 1.38, "C25–O26": 1.3, "C25–C27": 1.53, "C27–F28": 1.35, "C27–F29": 1.36, "C27–F30": 1.36, "C23–C31": 1.55, "C31–F32": 1.35, "C31–F33": 1.37, "C31–F34": 1.35}, "bader_charge_e": -1.58, "bader_charges_e": {"Cu1": 0.19, "C2": -0.07, "C4": -0.03, "C6": 0.05, "C9": 0.05, "C12": -0.1, "C14": -0.11, "C16": 0.05, "C19": 0.04, "O22": -1.11, "C23": 0.83, "C24": -0.56, "C25": 0.71, "O26": -1.34, "C27": 1.73, "F28": -0.62, "F29": -0.64, "F30": -0.62, "C31": 1.73, "F32": -0.64, "F33": -0.64, "F34": -0.62}, "work_function_eV": {"clean": 4.1, "with_it": 3.99}, "d_band_centre_of_the_bonded_atoms_when_clean_eV": -3.42, "largest_move_of_a_slab_atom_Å": 0.49, "poses_and_their_eV_above_it_on_the_structures_mesh": [["Cu to 1 Al and 1 Cu; C to 1 Al; O to 1 Al", 0.0], ["Cu to 2 Al and 1 Cu; O to 1 Al; C to 1 Al", 0.01], ["Cu to 1 Al and 1 Cu; C to 1 Al; O to 1 Al", 0.16]], "structure_Å": "Cu1 0.00 0.00 2.13; C2 -2.24 1.04 3.28; H3 -2.41 1.87 2.58; C4 -1.40 1.25 4.30; H5 -0.87 2.21 4.33; C6 -1.09 0.28 5.41; H7 -1.98 -0.32 5.65; H8 -0.85 0.85 6.32; C9 0.11 -0.64 5.10; H10 1.04 -0.05 5.17; H11 0.19 -1.40 5.90; C12 0.10 -1.36 3.78; H13 1.06 -1.81 3.51; C14 -0.99 -1.75 3.02; H15 -0.78 -2.52 2.27; C16 -2.45 -1.56 3.36; H17 -2.61 -1.78 4.42; H18 -3.03 -2.32 2.80; C19 -3.07 -0.19 3.01; H20 -3.27 -0.19 1.91; H21 -4.06 -0.10 3.48; O22 1.27 1.32 2.91; C23 2.52 1.09 2.92; C24 3.19 0.11 2.16; C25 4.25 -0.66 2.59; O26 5.09 -1.33 1.86; C27 4.48 -1.01 4.07; F28 5.74 -0.72 4.46; F29 3.63 -0.37 4.91; F30 4.29 -2.34 4.26; C31 3.30 2.22 3.65; F32 4.62 1.97 3.77; F33 3.17 3.38 2.94; F34 2.80 2.44 4.88; Cu(s) 0.24 1.27 -0.01; Al(s) -0.46 -1.08 -0.02; Al(s) 2.41 -0.13 0.25; Al(s) 5.77 -1.13 0.19"}, "doubts": ["Some of these results are doubtful; see the notes after them."], "notes_on_the_results": {"doubts": ["In DFT 1 of its 4 starts didn't stay whole, and the lowest of those became Cu(cod)* + CF3C(O)CC(CF3)O*, so this minimum may be a high and short-lived one, whose energy is no guide to how strongly the face binds it."]}, "run_times": ["a search for a fragment's poses with the learned potential PET-MAD (172 atoms): 2,469 s on 16 vCPUs (AMD EPYC).", "relaxations with a learned potential, and not DFT (172 atoms): 48 s on one shared H100.", "rev-vdW-DF2 relaxation of a slab, 5 runs (138 to 172 atoms): 83 to 1,190 s each on 16 vCPUs (AMD EPYC, Intel Xeon).", "rev-vdW-DF2 single point on a slab, with a search for lower electronic states, 3 runs (138 to 172 atoms): 58 to 1,448 s each on 16 vCPUs (AMD EPYC, Intel Xeon).", "r²SCAN+rVV10 single point on a slab, with a search for lower electronic states, 2 runs (138 to 172 atoms): 311 to 1,310 s each on 16 vCPUs (AMD EPYC, Intel Xeon).", "optB88-vdW single point on a slab, with a search for lower electronic states, 2 runs (138 to 172 atoms): 238 to 381 s each on 16 vCPUs (Intel Xeon).", "RPBE single point on a slab, with a search for lower electronic states, 2 runs (138 to 172 atoms): 142 to 166 s each on 16 vCPUs (Intel Xeon).", "a run of the DFT code that needed more memory (172 atoms): 825 s on 16 vCPUs (AMD EPYC).", "rev-vdW-DF2 single point on a slab, with a search for lower electronic states (172 atoms): 337 s on 32 vCPUs (AMD EPYC).", "rev-vdW-DF2 force constants of an adsorbate by finite differences in the DFT code, 6 runs (172 atoms): 1,069 to 2,570 s each on 16 vCPUs (AMD EPYC, Intel Xeon)."]}